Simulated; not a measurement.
{"formula": "GeS0.104Se0.896", "space_group": "Pnma", "property": "random alloy", "of": {"alloy": "GeS1-xSex", "x": 0.896}, "method": {"name": "r²SCAN+rVV10 on a special quasirandom cell of 96 atoms, at 0 K and without the entropy of mixing; the gap is HSE06's without spin–orbit coupling, self-consistent on one k-point, plus what a dense mesh adds in the end members, and with degenerate band edges averaged", "program": "The DFT code, and icet 4.0 for the arrangement", "known_error": "In our tests on 150 semiconductors to which it gave 1 to 4 eV, HSE06 missed the measured gap by 0.3 eV on average, and was up to about 1 eV too narrow in ionic ones; in 15 alloys, mostly of tetrahedral semiconductors, its bowing was 0.2 eV off on average."}, "notes": ["A point with no name holds a band edge of an end member, and in the alloy may lie on a valley's slope.", "The gap with spin–orbit coupling is HSE06's, less the 0.02 eV that the coupling takes from the end members' gaps in r²SCAN+rVV10, in proportion.", "The distances are means over each shared site's 3 nearest atoms.", "The formation energy is relative to diamond Ge, trigonal Se and orthorhombic S₈.", "Coordinates of k are in the reciprocal axes of the conventional cell."], "structure": {"cell": {"a": 10.934, "b": 3.776, "c": 4.544}, "sites": [["Ge", "4c", 0.1247, 0.25, 0.1179], [{"S": 0.104, "Se": 0.896}, "4c", 0.3513, 0.25, 0.9892]], "relaxed_in": "r²SCAN+rVV10", "starting_structure": "one between the relaxed GeS and GeSe, both begun in the structure of GeS, which is a measured one from the Crystallography Open Database"}, "values": {"band_gap_eV": 1.4, "band_gap_with_spin_orbit_eV": 1.38, "gap_type": "direct", "valence_top_at": "Γ", "conduction_bottom_at": "Γ", "gaps_to_the_conduction_edge_at_other_points_eV": {"near k = (0, 0.36, 0)": 1.46, "near k = (0, 0.38, 0.22)": 1.49, "near k = (0, 0.48, 0.09)": 1.5}, "bowing_at_this_x_eV": -0.04, "end_members_gaps_in_this_structure_eV": {"GeS": 1.69, "GeSe": 1.36}, "mixing_energy_meV_per_atom": 1.7, "interaction_parameter_eV_per_shared_site": 0.036, "formation_energy_eV_per_atom": -0.218, "density_g_per_cm3": 5.2, "volume_Å3_per_atom": 23.45, "volume_above_vegards_law_percent": 0.3, "mean_nearest_neighbour_distances_Å": {"Ge–S": 2.44, "Ge–Se": 2.56}}, "ground_state": {"method": "r²SCAN+rVV10", "program": "dft", "energy_above_hull_meV_per_atom": 30}, "notes_on_the_results": {"notes": ["Among measured and predicted phases the hull is of GeSe (R-3m), GeS2 (I-42d) and Ge, and lies 28 meV per atom below the end members in this structure, from which the mixing energy is taken.", "The structure is the supercell's average, in GeS's symmetry, and the atoms lie up to 0.11 Å from its sites. A learned potential took the relaxation's first steps, and DFT finished it.", "The GeSe on the hull lies 29 meV per atom below a measured form, which is in space group Pnma (COD 1528768)."]}, "run_times": {"this_property": ["r²SCAN+rVV10 single point, 4 runs (8 atoms): from 9 s (60 k-points, spin-polarised) to 17 s (50 k-points, spin-polarised) on 4 vCPUs, summing to 53 s.", "r²SCAN+rVV10 relaxation, 3 runs (8 atoms): from 16 s (60 k-points, 9 steps) to 27 s (50 k-points, 9 steps) on 4 vCPUs, summing to 67 s.", "r²SCAN+rVV10 relaxation, 2 runs (9 steps): 16 s (8 atoms, 210 k-points) and 5.4 min (96 atoms, 2×2×2 k-mesh) on 16 vCPUs (AMD EPYC).", "r²SCAN+rVV10 single point with band energies, 6 runs (8 atoms): from 5 s (60 k-points, bands at 14 k-points) to 12 s (60 k-points, bands at 84 k-points) on 4 vCPUs, summing to 49 s.", "r²SCAN+rVV10 single point with band energies (96 atoms, 1 k-point, bands at 7 k-points): 93 s on 16 vCPUs (AMD EPYC).", "The learned potential PET-MAD, first guess at the structure, which DFT may not use (8 atoms): 9 s on 4 vCPUs (AMD EPYC).", "The learned potential PET-MAD, relaxations of the shaken end members, with the choice of their supercell (96 atoms): 68 s on 4 vCPUs (AMD EPYC).", "HSE06 single point with band energies, 4 runs (8 atoms, bands at 5 k-points): from 21 s (96 k-points) to 38 s (108 k-points) on 16 vCPUs (AMD EPYC), summing to 1.9 min.", "icet and the learned potential PET-MAD, search for a special quasirandom structure, and its relaxation to start DFT from (96 atoms): 28 s on 4 vCPUs (Intel Xeon).", "r²SCAN+rVV10+SOC single point with band energies, 2 runs (8 atoms, 12 k-points, bands at 5 k-points): 12 to 15 s each on 4 vCPUs (AMD EPYC).", "HSE06 single point with unfolded bands (96 atoms, 1 k-point, bands at 5 k-points): 53 min on 32 vCPUs (AMD EPYC).", "Together these used 31 vCPU-hours.", "Its runs, timed or not, include those on its pure end members."]}}